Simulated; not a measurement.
{"formula": "La3GaO6", "space_group": "Cmc2_1", "property": "point defect", "of": {"defect": "O vacancy", "site": ["O", "8b", 0.159, 0.0114, 0.2719]}, "method": {"name": "DD-RSH-CAM supercell at one k-point, with the atoms held where r²SCAN left them after a search in PBEsol, and corrected for its size", "program": "VASP 6.6.1, with our DFT code for the band gap and the permittivities, and pydefect 0.10.1 for the correction", "known_error": "Seven anion vacancies' levels were 0.2 eV from measured ones on average."}, "notes": ["In our tests on nine oxides of Zn, Cd or main-group metals, DD-RSH-CAM's gap was always wider than the measured one, by 0.7 eV on average. So this gap may be too wide, and levels may lie nearer one edge or both than is given.", "The remaining notes are on the crystal's structure and ground state.", "The gap in r²SCAN is typically 20 to 30% too narrow, by our tests."], "caution": "Some of these results are doubtful; see the notes after them.", "structure": {"cell": {"a": 9.404, "b": 11.829, "c": 5.684}, "sites": [["La", "4a", 0, 0.1053, 0], ["La", "8b", 0.1937, 0.3929, 0.0375], ["Ga", "4a", 0, 0.3085, 0.5752], ["O", "4a", 0, 0.286, 0.2537], ["O", "4a", 0, 0.4547, 0.6992], ["O", "8b", 0.1516, 0.2402, 0.7365], ["O", "8b", 0.159, 0.0114, 0.2719]], "relaxed_in": "r²SCAN", "starting_structure": "a calculated one from the Materials Project"}, "values": {"host_band_gap_eV": 6.74, "stable_charges": [2, 1, 0], "further_charges_may_be_stable": true, "transition_levels": [{"charges": "+2/+1", "above_valence_band_eV": 4.43, "below_conduction_band_eV": 2.32}, {"charges": "+1/0", "above_valence_band_eV": 5.49, "below_conduction_band_eV": 1.25}]}, "ground_state": {"method": "r²SCAN", "program": "our DFT code", "energy_above_hull_meV_per_atom": 0, "magnetic_order": "none"}, "notes_on_the_results": {"notes": ["Charges from +2 to 0 were calculated, in a supercell of 60 atoms whose images lie 9.5 Å apart. There, at one mean-value k-point, away from Γ, VASP relaxed eight defect structures with PBEsol, and then, with r²SCAN, the best at each charge that the defect held. A relaxation stops, often at its first step in the second functional, once it is predicted to gain under 4 meV more in the first or 8 meV in the second, and that gain is counted. One that runs out of steps may have up to 50 meV left. The size correction (after Kumagai and Oba) uses a static permittivity of 16.4 to 18.5 by axis. Of three sites it is on the one that is lowest at a charge of +2, by 0.38 and 0.47 eV in PBEsol. Its other charges were started only there, and on another site its levels may differ. Of the four sites that O has, only three were calculated.", "VASP then ran DD-RSH-CAM on three of the defect's structures and on the perfect cell, with the atoms held. Those are the states that were stable in r²SCAN or might become so, and the hybrid hasn't tested any other charge. The valence-band top is the perfect cell's highest level, moved by r²SCAN's step from its k-point to the true top, and the gap of 6.7 eV is DD-RSH-CAM's by our DFT code. DD-RSH-CAM's share of exact exchange falls from 100% at short range to 25% at long range, which is the inverse of the crystal's electronic permittivity, and is half way between at 0.3 Å.", "As the Fermi level rises through the gap, the defect's charge goes from +2 to +1, then 0. (+2/+1) lies 4.43 eV above the valence-band top and 2.32 eV below the conduction-band bottom. (+1/0) lies 5.49 eV above the valence-band top and 1.25 eV below the conduction-band bottom. No negative state was found to be stable in the gap.", "Counting from the valence-band top, the study from r²SCAN's energies, in HSE06's gap of 5.5 eV, has (+2/+1) at 3.52 eV; (+1/0) at 4.64 eV. That puts (+2/+1) 1.97 eV and (+1/0) 0.84 eV below HSE06's conduction-band bottom.", "At a charge of +2, its 4 nearest La (at first 2.34 to 2.42 Å away) move about 0.2 Å outwards, and its 2 nearest O (at first 2.86 Å away) move about 0.25 Å inwards. At a charge of +1, with one unpaired electron and 81% of the atoms' spin on four La, its 4 nearest La (at first 2.34 to 2.42 Å away) move about 0.1 Å outwards, and its 2 nearest O (at first 2.86 Å away) move about 0.15 Å inwards. At a charge of 0, its 4 nearest La (at first 2.34 to 2.42 Å away) move about 0.05 Å outwards, and its 2 nearest O (at first 2.86 Å away) move about 0.05 Å inwards.", "Much of the conduction-band bottom lies on La, whose 4f levels r²SCAN misplaces, so the defect's levels are less sure than usual. No run was made at a negative charge, since the search stops where PBEsol shows no level of the defect's own for more electrons, so such a state isn't ruled out."]}, "run_times": {"this_property": ["Our DFT code, r²SCAN DFPT permittivity and Born charges with their ground state (20 atoms, 32 k-points, further k-points of its own for the field's response): 18 s on 16 vCPUs (AMD EPYC).", "Our DFT code, RPA@r²SCAN dielectric matrix at one q-point with its ground state (20 atoms, 2 k-points, 1,319 empty bands, 150 eV screening cutoff): 31 s on 16 vCPUs (AMD EPYC).", "Our DFT code, DD-RSH-CAM single point (20 atoms, 16 k-points): 76 s on 16 vCPUs (AMD EPYC).", "Our DFT code, DD-RSH-CAM's screened stand-in single point with band energies (20 atoms, 16 k-points, bands at 1 k-point): 82 s on 16 vCPUs (AMD EPYC).", "Our DFT code, r²SCAN single point (20 atoms, 32 k-points): 17 s on 4 vCPUs (AMD EPYC).", "Our DFT code, HSE06 single point with band energies (20 atoms, 16 k-points, bands at 1 k-point): 1.8 min on 16 vCPUs (AMD EPYC).", "Our DFT code, r²SCAN single point with band energies (20 atoms, 54 k-points, bands at 4 k-points): 24 s on 4 vCPUs (AMD EPYC).", "Our DFT code, r²SCAN DFPT Γ-point phonons, permittivity and Born charges with their ground state (20 atoms, 32 k-points, further k-points of its own for the field's response): 55 s on 16 vCPUs (AMD EPYC).", "pydefect, finite-size charge corrections, 10 runs: 2 to 6 s each on 4 vCPUs, summing to 29 s.", "Its runs, timed or not, include those on the perfect crystal, and the semilocal search for the defect's structures."]}}